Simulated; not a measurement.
{"formula": "TlGdMnS3", "space_group": "Cmcm", "property": "relaxed structure and formation energy", "method": {"name": "r²SCAN+rVV10", "program": "our DFT code"}, "notes": ["A learned potential took the relaxation's first steps, and DFT finished it. No distortion of lower symmetry was looked for, except any that an order of spins or orbitals brings, so the crystal may be unstable against one.", "The values with spin–orbit coupling rest on a further run, with no atom moved and the spins started along c. All the others leave it out. In our tests on six compounds, our DFT code and VASP differed by 0.01 eV per atom on average in the coupling's effect on the formation energy.", "The hull is built from a list of measured and predicted phases of these elements, in the same method. Most of those were relaxed by a learned potential and then loosely by DFT, which in a few left the potential's cell as it was.", "In our tests the cohesive energies of 22 transition metals missed by 0.4 eV per atom on average, and a compound carries its elements' errors in proportion.", "Without spin–orbit coupling, which lowers free atoms of Tl, Pb, Bi and Po, the cohesive energy is too high.", "A label such as S1 counts that element's sites, in the structure's order.", "Our list of phases has no other structure of this formula, so none was compared.", "Its gap is called direct or indirect in the zone of the magnetic cell, which is twice as large as the crystal's primitive cell and folds its bands.", "Without a U, the gap in r²SCAN+rVV10 of a compound with moments on an open d shell can be several times too narrow.", "r²SCAN+rVV10 can choose the wrong magnetic order, or give one to a crystal that really has none."], "values": {"formation_energy_eV_per_atom": -1.448, "energy_above_hull_meV_per_atom": 48, "cohesive_energy_eV_per_atom": 4.67, "band_gap_eV": 1.82, "gap_is_direct": false, "least_direct_gap_eV": 1.86, "density_g_per_cm3": 5.73, "volume_Å3_per_atom": 24.75, "magnetic_order": "antiferromagnetic", "kind_of_order_is_decided_in_this_method": true, "net_moment_μB_per_formula_unit": 0.0, "formation_energy_with_spin_orbit_eV_per_atom": -1.42, "band_gap_with_spin_orbit_eV": 1.81, "dimensions_of_bonding": 3, "is_polar": false, "nearest_neighbours_Å": {"Mn–S": 2.35, "Gd–S": 2.76, "Tl–S": 3.26}, "neighbours": {"Tl": "8 S (2 at 3.26, 4 at 3.36 and 2 at 3.68 Å) and 2 Mn at 3.56 Å [1 more S at 4.30 Å]", "Gd": "6 S (4 at 2.76 and 2 at 2.79 Å) and 4 Mn at 3.41 Å [GdS₆ octahedron, angles 87 to 93°]", "Mn": "4 S (2 at 2.35 and 2 at 2.43 Å), 4 Gd at 3.41 Å and 2 Tl at 3.56 Å [MnS₄ tetrahedron, angles 106 to 120°]", "S1": "2 Mn at 2.43 Å (112° apart), 2 Gd at 2.79 Å and 2 Tl at 3.26 Å", "S2": "1 Mn at 2.35 Å, 2 Gd at 2.76 Å and 3 Tl (2 at 3.36 and 1 at 3.68 Å)"}, "lowest_mixture_of_other_formulas": [{"formula": "TlGdS2", "space_group": "R-3m", "share_of_atoms": 0.667, "formation_energy_eV_per_atom": -1.693, "structure_is_from": "the Materials Project"}, {"formula": "MnS", "space_group": "F-43m", "share_of_atoms": 0.333, "formation_energy_eV_per_atom": -1.103, "structure_is_from": "the Materials Project"}], "energy_above_that_mixture_meV_per_atom": 48}, "structure": {"cell": {"a": 4.023, "b": 13.741, "c": 10.747}, "sites": [["Tl", "4c", 0, 0.2577, 0.25], ["Gd", "4a", 0, 0, 0], ["Mn", "4c", 0, 0.544, 0.25], ["S", "4c", 0, 0.9447, 0.25], ["S", "8f", 0, 0.3706, 0.5611]], "relaxed_in": "r²SCAN+rVV10", "before_relaxation": {"source": "a calculated one from the Open Quantum Materials Database", "space_group": "Cmcm", "cell": {"a": 4.045, "b": 14.096, "c": 10.763}, "sites": [["Tl", "4c", 0, 0.2546, 0.25], ["Gd", "4a", 0, 0, 0], ["Mn", "4c", 0, 0.5403, 0.25], ["S", "4c", 0, 0.9417, 0.25], ["S", "8f", 0, 0.3744, 0.5638]]}}, "notes_on_the_results": {"notes": ["Through its 8 S, Tl shares faces with 2 Tl, edges with 4 Tl, 6 Gd and 3 Mn, and corners with 4 Gd and 4 Mn. Through its 6 S, Gd shares edges with 6 Tl, 2 Gd and 4 Mn, and corners with 4 Tl and 2 Gd (Gd–S–Gd 148°). Through its 4 S, Mn shares edges with 3 Tl and 4 Gd, and corners with 4 Tl and 2 Mn (Mn–S–Mn 112°).", "The formation energy is relative to hcp Tl, ferromagnetic hcp Gd, antiferromagnetic δ-Mn (lower in r²SCAN+rVV10 than its usual form) and orthorhombic S₈.", "The MnS in the mixture lies 13 meV per atom below its usual form, which is in space group Fm-3m (COD 9008675)."], "on_the_method": {"known_error": "On compounds with a large volume per atom in our tests, it missed measured formation enthalpies by 0.06 eV per atom and volumes by 1.7% on average. Its competing phases and elements may have used any of our builds. Put on one zero, their energies agreed within 0.13 meV per atom in nine of ten, but about one magnetic run in fifty ended in another state."}}, "run_times": {"relaxation_and_ground_state": ["The learned potential PET-OMat, first guess at the structure, which DFT may not use (12 atoms): 8 s on 4 vCPUs (Intel Xeon).", "Our DFT code, r²SCAN+rVV10 single point, 9 runs (spin-polarised): from 17 s (12 atoms, 48 k-points) to 39 s (24 atoms, 12 k-points, light settings) on 4 vCPUs (Intel Xeon), summing to 4.1 min.", "Our DFT code, r²SCAN+rVV10 single point, 3 runs (24 atoms, 12 k-points, spin-polarised, light settings): 4 to 11 s each on 16 vCPUs, summing to 20 s.", "Our DFT code, r²SCAN+rVV10 relaxation, 4 runs (spin-polarised): from 7 s (12 atoms, 144 k-points, 2 steps) to 92 s (24 atoms, 72 k-points, 2 steps) on 16 vCPUs, summing to 2.7 min.", "Our DFT code, r²SCAN+rVV10 single point with band energies, 4 runs (24 atoms, spin-polarised): from 20 s (12 k-points, bands at 13 k-points) to 2.4 min (72 k-points, bands at 42 k-points) on 16 vCPUs, summing to 5.3 min.", "Our DFT code, r²SCAN+rVV10+SOC single point with band energies (24 atoms, 12 k-points, bands at 13 k-points): 1.7 min on 16 vCPUs (Intel Xeon).", "Together these used 3.0 vCPU-hours."]}}